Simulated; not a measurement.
{"formula": "V4Mo2Ru3", "space_group": "P-3m1", "property": "Bader charges", "method": {"name": "r²SCAN, with Bader's analysis of the density", "program": "our DFT code", "known_error": "In our tests on over 100 crystals, our DFT code's and VASP's mean charges of an element differed by 0.01 e in the median, and by about 0.3 e at most, in perchlorates, where our DFT code's match a calculation with all the electrons."}, "notes": ["Sites are numbered by element in the order of the structure's list, and are given only where an element's atoms differ by 0.05 e or more.", "A Bader charge is not an oxidation state: in a salt it's usually smaller, and in an alloy it also counts how the atoms share the space.", "Our own script averages the atoms' charges, and gives any maximum of the density on a bond between two like atoms of a non-metal or metalloid to those atoms.", "Electrons between the atoms, as in an electride, count as an atom's unless the density has a maximum there."], "structure": {"cell": {"a": 4.273, "c": 7.857}, "sites": [["V", "2c", 0, 0, 0.3389], ["V", "2d", "1/3", "2/3", 0.1124], ["Mo", "2d", "1/3", "2/3", 0.7772], ["Ru", "1a", 0, 0, 0], ["Ru", "2d", "1/3", "2/3", 0.4245]], "relaxed_in": "r²SCAN", "starting_structure": "a calculated one from the Alexandria database"}, "values": {"mean_charges_e": {"V": 0.93, "Mo": -0.15, "Ru": -1.13}, "charges_of_unlike_sites_e": {"Ru1": -1.39, "Ru2": -1.0}, "mean_basin_volumes_Å3": {"V": 9.8, "Mo": 15.9, "Ru": 17.8}}, "ground_state": {"method": "r²SCAN", "program": "our DFT code", "energy_above_hull_meV_per_atom": 83, "magnetic_order": "none"}, "run_times": {"this_property": ["Our DFT code, r²SCAN single point with Bader charges (9 atoms, 972 k-points): 39 s on 4 vCPUs (Intel Xeon)."]}}